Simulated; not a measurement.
{"material": "amorphous Hf₆₁La₃₉ oxide", "family": "amorphous high-κ oxides", "design": {"base": "Hf", "second": "La", "second_percent": 39, "third": null, "third_percent": 0, "fourth": null, "fourth_percent": 0, "nitrogen": 0}, "nominal_atomic_percent": {"Hf": 21.75, "La": 13.9, "O": 64.35}, "method": "One cell of this glass, which learned potentials quenched from the melt and DFT then relaxed. One cell's values scatter about the glass's. Springs kept the hot anions from pairing. So fast a quench leaves more disorder than a real glass has, and the composition may really crystallise or unmix. VASP then calculated the cells in r²SCAN+rVV10 at one k-point, without spin. A cell counts as relaxed if no force is over 0.15 eV/Å. A learned potential proposes how the ions follow a strain or a field, and directions in which it slides are pinned. That can leave one cell's modulus a fifth too high. The moduli are Voigt's averages, an upper bound. Neighbours are counted within 1.32 times the cation's usual distance to its three nearest anions, and their means are over the cations. The mean bond length averages each kind of bond's median. The formation energy is from the elements' crystals and molecules, whose runs had their own cutoff and k-meshes, with no correction. The electrons' responses are plain r²SCAN's. The spectrum is of independent electrons on a finer mesh, with the empty bands raised by HSE06's shift. Tauc's line is fitted where α is 30,000 to 200,000 per cm, and no gap is given where it ends well below the cells' lowest transitions. The index is at 633 nm, from ε∞ in a finite field, with that spectrum's dispersion.", "check_against_measurements": {"summary": "Against measurements on dense films and bulk glasses of oxides and oxynitrides, this method's mean error, and its root-mean-square error in a change, were: density 1% low and 5% (45 cases); Young's modulus 18% low and 21% (29 cases); index 1% high and 3% (34 cases); dielectric constant κ 3% low and 37% (76 cases); Tauc gap 13% low and 23% (31 cases, and 1 with no value). Over amorphous materials of all sorts, they were 1% high and 2% for 50 bond lengths, and 1% high and 13% for 53 coordination numbers. No formation energy or thermal conductivity was compared.", "properties": {"density": {"bar": "met", "least_change_taken_as_resolved": "12%"}, "Young's modulus": {"bar": "missed, with an error in a change of 21% (23% among films), against a bar of 11% and 64% for predicting no change", "least_change_taken_as_resolved": "26%"}, "refractive index": {"bar": "missed, with an error in a change of 4.1% among films, against a bar of 3.5% and 19% for predicting no change", "least_change_taken_as_resolved": "7%"}, "dielectric constant κ": {"bar": "missed, with an error in a change of 37% (45% among films), against a bar of 15% and 90% for predicting no change", "least_change_taken_as_resolved": "57%"}, "Tauc gap": {"bar": "missed, with an error in a change of 23%, against a bar of 9% and 39% for predicting no change", "least_change_taken_as_resolved": "26%"}, "mean bond length": {"bar": "missed, with an error in a change of 2.7% among films, against a bar of 2% and 22% for predicting no change", "least_change_taken_as_resolved": "4%"}, "mean coordination number": {"bar": "missed, with an error in a change of 13% (15% among films), against a bar of 10% and 69% for predicting no change", "least_change_taken_as_resolved": "17%"}}}, "known_limit": "In the comparison with measurements, five of nine films with much La or Zr had a calculated κ of 1.6 to 1.8 times the measured one, though two of LaLuO₃ had a third too little. So a rise in κ that comes from adding either may not be real.", "atoms_in_the_cell": {"Hf": 22, "La": 14, "O": 65}, "density_g_per_cm3": 7.926, "youngs_modulus_gpa": 117.825, "mean_coordination": 6.611, "mean_bond_length_angstrom": 2.27, "formation_energy_ev_per_atom": -3.773, "bulk_modulus_gpa": 115.505, "shear_modulus_gpa": 44.296, "failures": [], "structure_from_the_learned_potential": {"cubic_cell_side_angstrom": 11.323, "positions_angstrom": {"Hf": [[10.273, 7.705, 5.967], [2.645, 8.436, 10.422], [2.037, 2.919, 11.221], [11.123, 8.885, 8.931], [4.183, 5.022, 3.575], [4.361, 2.445, 8.76], [10.461, 7.041, 0.27], [4.069, 2.162, 2.218], [5.985, 3.497, 0.102], [10.64, 1.43, 2.717], [7.528, 9.657, 5.55], [6.811, 0.382, 2.787], [6.512, 3.931, 6.681], [3.932, 5.656, 8.91], [8.412, 7.38, 2.694], [6.466, 6.78, 5.326], [2.694, 11.115, 8.331], [10.833, 10.856, 6.003], [2.29, 5.764, 1.268], [1.261, 11.183, 0.268], [5.55, 7.079, 11.308], [11.047, 1.196, 8.851]], "La": [[9.818, 3.515, 11.089], [11.182, 5.374, 3.52], [4.715, 8.647, 2.837], [0.564, 9.126, 3.01], [8.929, 10.369, 0.092], [8.292, 6.487, 8.616], [9.869, 3.375, 6.257], [5.784, 9.316, 8.436], [0.686, 5.359, 8.825], [2.908, 8.167, 6.095], [4.391, 0.923, 5.517], [7.613, 1.106, 8.433], [5.071, 11.22, 11.236], [7.658, 3.864, 3.172]], "O": [[10.736, 5.626, 5.806], [4.549, 6.852, 4.533], [11.042, 3.191, 8.647], [6.812, 7.703, 9.916], [10.248, 7.511, 3.91], [9.508, 5.827, 1.71], [4.486, 8.784, 0.305], [2.214, 5.481, 3.453], [8.675, 1.142, 2.443], [10.688, 7.103, 7.922], [5.359, 3.978, 2.153], [4.153, 6.412, 1.913], [4.215, 7.707, 9.099], [6.793, 10.209, 1.627], [5.808, 4.712, 4.887], [8.289, 7.697, 6.283], [0.58, 8.99, 5.592], [6.451, 5.988, 7.161], [6.001, 1.68, 1.392], [6.634, 11.263, 4.724], [1.853, 9.058, 8.55], [9.627, 8.509, 1.479], [0.757, 7.487, 10.299], [6.826, 7.104, 1.466], [7.834, 3.042, 5.332], [4.709, 0.339, 8.964], [5.781, 2.047, 7.056], [6.299, 2.541, 9.72], [9.857, 5.643, 10.201], [9.387, 9.965, 4.878], [10.07, 9.512, 7.387], [0.112, 0.53, 4.325], [0.698, 6.919, 1.692], [8.217, 4.045, 7.796], [7.975, 5.927, 4.078], [4.656, 0.395, 3.094], [4.78, 4.197, 7.829], [10.208, 3.218, 3.643], [11.168, 10.651, 10.088], [3.136, 6.417, 10.851], [0.843, 0.059, 7.516], [2.818, 3.803, 1.561], [7.063, 10.787, 10.118], [3.822, 2.893, 4.044], [3.657, 10.275, 6.811], [5.756, 8.565, 6.187], [3.075, 1.624, 7.443], [11.065, 10.992, 1.641], [1.733, 9.323, 0.838], [9.415, 1.331, 10.037], [2.532, 6.161, 7.61], [1.503, 1.343, 9.962], [5.494, 5.214, 10.463], [7.813, 3.724, 0.737], [7.02, 8.376, 3.904], [7.375, 10.475, 7.319], [9.862, 1.086, 7.101], [2.776, 8.989, 3.876], [2.563, 1.095, 1.248], [2.808, 3.939, 9.484], [9.6, 8.384, 10.199], [4.119, 2.398, 11.014], [0.158, 2.238, 0.998], [0.921, 4.665, 11.292], [2.901, 10.514, 10.314]]}}, "structure_relaxed_by_dft": {"cubic_cell_side_angstrom": 11.313, "positions_angstrom": {"Hf": [[10.259, 7.698, 5.968], [2.641, 8.428, 10.411], [2.035, 2.918, 11.211], [11.11, 8.875, 8.928], [4.181, 5.018, 3.556], [4.348, 2.449, 8.753], [10.453, 7.032, 0.272], [4.057, 2.154, 2.221], [5.973, 3.489, 0.107], [10.632, 1.427, 2.712], [7.522, 9.653, 5.542], [6.808, 0.389, 2.777], [6.5, 3.93, 6.661], [3.94, 5.656, 8.904], [8.408, 7.38, 2.695], [6.461, 6.779, 5.325], [2.692, 11.102, 8.331], [10.835, 10.843, 5.997], [2.283, 5.756, 1.262], [1.263, 11.164, 0.268], [5.536, 7.062, 0.001], [11.042, 1.192, 8.838]], "La": [[9.811, 3.507, 11.089], [11.173, 5.376, 3.524], [4.721, 8.655, 2.834], [0.561, 9.112, 3.017], [8.917, 10.36, 0.106], [8.283, 6.481, 8.616], [9.855, 3.344, 6.232], [5.792, 9.312, 8.433], [0.685, 5.345, 8.78], [2.93, 8.161, 6.093], [4.391, 0.905, 5.517], [7.609, 1.124, 8.429], [5.069, 11.213, 11.226], [7.671, 3.883, 3.163]], "O": [[10.721, 5.605, 5.817], [4.546, 6.852, 4.519], [11.041, 3.181, 8.616], [6.805, 7.682, 9.915], [10.226, 7.503, 3.914], [9.498, 5.811, 1.718], [4.488, 8.782, 0.3], [2.209, 5.473, 3.438], [8.675, 1.126, 2.418], [10.664, 7.097, 7.924], [5.351, 3.967, 2.14], [4.158, 6.397, 1.891], [4.203, 7.713, 9.073], [6.795, 10.2, 1.617], [5.806, 4.717, 4.871], [8.269, 7.7, 6.286], [0.578, 8.971, 5.591], [6.431, 5.989, 7.162], [5.991, 1.674, 1.397], [6.612, 11.244, 4.706], [1.848, 9.058, 8.544], [9.622, 8.503, 1.489], [0.755, 7.485, 10.292], [6.815, 7.089, 1.478], [7.801, 2.999, 5.321], [4.698, 0.334, 8.949], [5.759, 2.051, 7.052], [6.285, 2.538, 9.712], [9.844, 5.631, 10.201], [9.388, 9.95, 4.872], [10.059, 9.498, 7.373], [0.109, 0.554, 4.334], [0.693, 6.91, 1.695], [8.206, 4.029, 7.77], [7.976, 5.934, 4.09], [4.644, 0.376, 3.079], [4.784, 4.196, 7.831], [10.177, 3.224, 3.63], [11.166, 10.635, 10.083], [3.143, 6.419, 10.837], [0.845, 0.048, 7.506], [2.824, 3.803, 1.559], [7.063, 10.78, 10.106], [3.813, 2.895, 4.046], [3.653, 10.277, 6.798], [5.74, 8.573, 6.165], [3.052, 1.631, 7.443], [11.067, 10.985, 1.654], [1.741, 9.304, 0.845], [9.426, 1.331, 10.043], [2.537, 6.149, 7.592], [1.506, 1.342, 9.953], [5.486, 5.202, 10.458], [7.805, 3.704, 0.741], [7.023, 8.378, 3.898], [7.353, 10.495, 7.298], [9.853, 1.073, 7.101], [2.779, 8.991, 3.876], [2.562, 1.098, 1.239], [2.813, 3.949, 9.482], [9.587, 8.373, 10.196], [4.115, 2.398, 11.006], [0.169, 2.248, 1.01], [0.923, 4.672, 11.28], [2.897, 10.508, 10.314]]}}, "run_times": ["melt and quench on the learned potential PET-MAD-S 1.6 (with VASP's single points, to correct its pressure), 6 runs (101 atoms): 4,842 to 9,749 s each on 4 vCPUs (AMD EPYC, Intel Xeon).", "r²SCAN+rVV10 relaxation in VASP, 6 runs (101 atoms): 539 to 7,584 s each on 16 vCPUs (AMD EPYC, Intel Xeon).", "r²SCAN response to a field in VASP, 4 runs (101 atoms): 1,498 to 3,957 s each on 16 vCPUs (AMD EPYC, Intel Xeon).", "r²SCAN+rVV10 force constants in VASP, 4 runs (101 atoms): 1,097 to 2,203 s each on 16 vCPUs (AMD EPYC, Intel Xeon).", "r²SCAN+rVV10 elastic constants in VASP, 6 runs (101 atoms): 2,130 to 4,072 s each on 16 vCPUs (AMD EPYC, Intel Xeon).", "HSE06 levels in VASP, 4 runs (101 atoms): 458 to 897 s each on 16 vCPUs (AMD EPYC, Intel Xeon).", "r²SCAN optical spectrum in VASP, 4 runs (101 atoms): 696 to 892 s each on 16 vCPUs (AMD EPYC, Intel Xeon)."]}